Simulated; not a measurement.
{"formula": "La2ScMg3", "space_group": "P4/mmm", "property": "relaxed structure and formation energy", "method": {"name": "r²SCAN", "program": "dft", "known_error": "On alloys and other crystals with few anions or none in our tests, it missed measured formation enthalpies by 0.05 eV per atom and volumes by 1.5% on average. Its competing phases and elements may have used any of our builds. Put on one zero, their energies agreed within 0.13 meV per atom in nine of ten, but about one magnetic run in fifty ended in another state."}, "notes": ["A learned potential took the relaxation's first steps, and DFT finished it. No distortion of lower symmetry was looked for, except any that an order of spins or orbitals brings, so the crystal may be unstable against one.", "The hull is built from a list of measured and predicted phases of these elements, in the same method. Most of those were relaxed by a learned potential and then loosely by DFT, which in a few left the potential's cell as it was.", "In our tests the cohesive energies of 22 transition metals missed by 0.4 eV per atom on average, and a compound carries its elements' errors in proportion.", "The states at the Fermi level are averaged over about 0.1 eV.", "A label such as Mg1 counts that element's sites, in the structure's order.", "The formation energy is relative to double hcp La, hcp Sc (ferromagnetic in r²SCAN, unlike the real metal; the moments lower that metal by about 40 meV per Sc atom) and hcp Mg.", "Our list of phases has no other structure of this formula, so none was compared."], "caution": "Some of these results are doubtful; see the notes after them.", "structure": {"cell": {"a": 3.671, "c": 12.726}, "sites": [["La", "2g", 0, 0, 0.3166], ["Sc", "1a", 0, 0, 0], ["Mg", "1d", 0.5, 0.5, 0.5], ["Mg", "2h", 0.5, 0.5, 0.1357]], "relaxed_in": "r²SCAN", "before_relaxation": {"source": "a calculated one from the Alexandria database", "space_group": "P4/mmm", "cell": {"a": 3.665, "c": 12.625}, "sites": [["La", "2g", 0, 0, 0.3164], ["Sc", "1a", 0, 0, 0], ["Mg", "1d", 0.5, 0.5, 0.5], ["Mg", "2h", 0.5, 0.5, 0.1363]]}}, "values": {"formation_energy_eV_per_atom": -0.072, "energy_above_hull_meV_per_atom": 45, "cohesive_energy_eV_per_atom": 2.91, "band_gap_eV": 0.0, "states_at_fermi_level_per_eV_per_atom": 0.89, "unenhanced_sommerfeld_coefficient_mJ_per_K2_per_mol_of_atoms": 2.1, "density_g_per_cm3": 3.83, "volume_Å3_per_atom": 28.58, "magnetic_order": "antiferromagnetic", "kind_of_order_is_decided_in_this_method": false, "net_moment_μB_per_formula_unit": 0.0, "dimensions_of_bonding": 3, "is_polar": false, "nearest_neighbours_Å": {"Sc–Mg": 3.12, "La–Mg": 3.47}, "neighbours": {"La": "8 Mg (4 at 3.47 and 4 at 3.49 Å) and 4 La at 3.67 Å", "Sc": "8 Mg at 3.12 Å and 4 Sc at 3.67 Å", "Mg1": "8 La at 3.49 Å and 4 Mg at 3.67 Å [cuboctahedron]", "Mg2": "4 Sc at 3.12 Å, 5 Mg (1 at 3.45 and 4 at 3.67 Å) and 4 La at 3.47 Å"}, "lowest_mixture_of_other_formulas": [{"formula": "LaMg2", "space_group": "Fd-3m", "share_of_atoms": 0.5, "formation_energy_eV_per_atom": -0.15, "structure_is_from": "the Materials Project"}, {"formula": "LaMg", "space_group": "Pm-3m", "share_of_atoms": 0.333, "formation_energy_eV_per_atom": -0.125, "structure_is_from": "the Materials Project"}, {"formula": "Sc", "share_of_atoms": 0.167}], "energy_above_that_mixture_meV_per_atom": 45}, "notes_on_the_results": {"notes": ["The magnetic order is undecided, since the lowest states are too close to rank with confidence. DFT often gives a metal weak moments that the real one lacks, so this one's may not be real."]}, "run_times": {"relaxation_and_ground_state": ["The learned potential PET-MAD, first guess at the structure, which DFT may not use (6 atoms): 14 s on 4 vCPUs (AMD EPYC).", "r²SCAN single point, 7 runs: from 8 s (6 atoms, 256 k-points, light settings) to 32 s (6 atoms, 512 k-points, spin-polarised) on 4 vCPUs (AMD EPYC), summing to 2.1 min.", "r²SCAN single point, 3 runs (12 atoms, spin-polarised): from 11 s (128 k-points, light settings) to 16 s (256 k-points) on 16 vCPUs (AMD EPYC), summing to 39 s.", "r²SCAN relaxation (6 atoms, 200 k-points, spin-polarised, 5 steps): 15 s on 16 vCPUs (AMD EPYC).", "r²SCAN single point with band energies (12 atoms, 256 k-points, bands at 96 k-points, spin-polarised): 38 s on 16 vCPUs (AMD EPYC).", "Together these used 34 vCPU-minutes."]}}